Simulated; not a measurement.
{"material": "amorphous In₇₆Zn₁₈Hf₆ oxide", "nominal_atomic_percent": {"Hf": 2.46, "In": 31.15, "O": 59.02, "Zn": 7.38}, "how_its_cells_were_made": "The learned potential PET-MAD-S 1.6 cooled 6 melts of about 100 atoms (starting temperature 3200 to 3500 K) at 71 to 77 K/ps, with its pressure corrected to DFT's, to 45% of their starting temperature, and then to 300 K in a few ps. VASP, in r²SCAN+rVV10 without spin, then relaxed each glass's atoms and volume at 0 K. Springs kept the hot anions from pairing. So fast a quench leaves more disorder than a real glass has, and the composition may really crystallise or unmix.", "cell": "Number 1 of 6. One cell's values scatter about the glass's.", "atoms_in_the_cell": {"Hf": 2, "In": 32, "O": 60, "Zn": 8}, "structure": {"method": "A learned potential's quench, last relaxed in r²SCAN+rVV10 by our DFT code.", "cubic_cell_side_angstrom": 11.026, "positions_angstrom": {"Hf": [[10.07, 0.36, 4.98], [1.85, 9.31, 3.79]], "In": [[4.42, 2.37, 7.01], [5.22, 3.25, 3.68], [4.88, 0.15, 3.57], [10.92, 6.72, 2.19], [9.14, 0.2, 10.91], [0.57, 9.35, 10.92], [5.62, 5.04, 0.65], [4.69, 1.91, 0.03], [7.49, 3.05, 5.95], [2.27, 2.12, 4.59], [5.47, 7.47, 9.37], [1.44, 1.42, 9.98], [10.34, 3.51, 4.04], [10.67, 6.73, 5.55], [7.04, 0.04, 5.69], [2.14, 3.86, 1.79], [9.47, 8.75, 7.78], [6.61, 10.51, 8.61], [8.45, 7.45, 0.04], [8.69, 9.07, 2.78], [3.04, 7.19, 0.61], [0.22, 6.49, 9.21], [3.66, 10.16, 9.54], [4.11, 8.6, 5.99], [0.7, 3.47, 7.14], [2.9, 4.31, 9.69], [7.65, 1.87, 2.26], [7.84, 5.8, 3.42], [10.15, 4.05, 0.29], [8.01, 5.71, 8.29], [3.03, 6.22, 3.84], [7.83, 2.87, 9.54]], "O": [[8.5, 10.15, 4.48], [6.2, 3.26, 10.66], [3.64, 6.56, 5.87], [1.14, 3.37, 10.99], [3.52, 2.39, 9.08], [5.98, 1.06, 7.25], [4.74, 9.16, 8.02], [10.5, 10.36, 6.71], [8.72, 1.35, 6.27], [1.84, 5.92, 1.91], [10.02, 4.7, 2.35], [9.24, 7.19, 9.14], [0.29, 1.94, 5.42], [1.71, 10.46, 9.02], [5.18, 9.74, 2.11], [1.05, 2.54, 2.91], [0.1, 10.36, 3.57], [8.53, 4.33, 4.77], [8.84, 2.33, 0.5], [5.55, 9.8, 5.03], [0.17, 0.39, 0.46], [2.59, 3.02, 6.47], [3.01, 0.57, 0.15], [6.93, 6.11, 10.35], [5.47, 0.14, 10.19], [9.99, 8.58, 1.2], [6.68, 4.26, 2.45], [4.09, 5.96, 10.1], [5.5, 3.86, 5.72], [9.46, 7.19, 3.73], [6.83, 1.72, 4.27], [3.8, 3.76, 0.6], [3.26, 4.08, 3.63], [7.61, 9.49, 7.08], [2.29, 9.65, 5.77], [10.38, 6.15, 0.2], [1.06, 7.36, 4.07], [0.11, 2.02, 8.51], [7.4, 7.56, 1.96], [4.55, 6.4, 1.96], [8.23, 0.86, 9.12], [2.76, 0.06, 3.22], [1.89, 8.89, 1.62], [6.24, 6.72, 7.54], [7.1, 8.93, 10.08], [5.42, 1.69, 2.08], [10.02, 9.86, 9.55], [9.53, 1.63, 3.3], [7.2, 3.85, 7.81], [7.9, 10.77, 1.49], [0.34, 7.76, 7.36], [9.35, 4.31, 9.37], [1.35, 4.94, 8.51], [4.23, 1.63, 4.89], [6.35, 6.87, 4.55], [1.58, 7.72, 10.16], [0.23, 4.74, 5.54], [4.32, 8.65, 10.81], [3.64, 8.28, 3.77], [8.84, 6.93, 6.56]], "Zn": [[7.18, 7.83, 6.02], [0.17, 0.92, 2.29], [1.22, 9.58, 7.35], [5.34, 5.72, 6.1], [9.82, 0.79, 7.92], [6.24, 9.85, 0.55], [5.49, 7.89, 2.91], [3.35, 10.2, 1.45]]}}, "density": {"method": "The volume that VASP's r²SCAN+rVV10 gave after the learned potential's quench.", "known_error": "It was 4% from the measured density (root mean square) in 45 oxide glasses and dense films.", "g_per_cm3": 6.83}, "thermal_conductivity": {"method": "Calculated by the harmonic theory of Allen and Feldman, in r²SCAN+rVV10 without spin, by our plane-wave PAW DFT code. That relaxed the cell's atoms again at its volume, to 0.003 eV/Å, and found its force constants by perturbation theory, at 500 eV and Γ. They were interpolated to 4×4×4 wavevectors, with the long-ranged forces of the Born charges. A mode's diffusivity sums its couplings to the others by the heat flux, and we gave that sum's delta function a Gaussian's standard deviation of 0.95 meV, which is four spacings of the lower half of the modes. The modes have Bose–Einstein statistics, and the structure is frozen at every temperature. Anharmonicity, the long free paths of sound waves, any electrons' heat and a film's interfaces are left out.", "known_error": "It usually reads low, and it failed its check on films. For about 55 bulk oxide glasses at room temperature, it gave a median 0.8 of the measured value, and 0.65 to 1.1 for eight in ten. About a quarter of those were measured as diffusivities, which we multiplied by our own heat capacities. For 19 oxide and nitride films the median was 0.8 too, but that range was 0.5 to 1.6, and it predicted the changes between one laboratory's films no better than assuming none. In–Zn and In–Ga–Zn oxides read 0.45 to 0.75, and no oxide of Hf or Zr could be checked. Other temperatures are nearly unchecked, and the cold values can be much lower still, as Si₃N₄'s was at 100 K.", "cautions": ["Some of these results are doubtful; see the notes after them."], "at_300_k_w_per_m_k": 0.803, "along_x_y_and_z_at_300_k_w_per_m_k": [0.773, 0.819, 0.818], "by_temperature_w_per_m_k": {"100 K": 0.451, "150 K": 0.594, "200 K": 0.692, "250 K": 0.758, "300 K": 0.803, "400 K": 0.856, "500 K": 0.885, "600 K": 0.901}, "notes_on_the_results": {"cautions": ["In this cell, the Bragg reflections are near or over our limit for a glass, so there may be some crystalline order."]}}, "dielectric_response": {"method": "Perturbation theory in r²SCAN+rVV10 by our DFT code, on a shifted 2×2×2 mesh, with the ions' part from the harmonic modes at Γ. One soft mode can dominate that part in a cell.", "known_error": "These weren't themselves checked against measurements. In 356 oxide cells both constants were a median 2% above those of a method in VASP, whose static constant erred by about 25% against measured oxides. That one was 1.6 to 1.8 times too high for five of nine films with much La or Zr, and only 0.4 to 0.6 of the four highest measured constants, those of Nb₂O₅, SrTa₂O₆, LaLuO₃ and a bismuth borate.", "electronic_dielectric_constant": 4.49, "static_dielectric_constant": 14.9, "mean_born_charges_e": {"Hf": 5.22, "In": 3.24, "O": -2.19, "Zn": 2.18}}, "run_times": ["r²SCAN+rVV10 relaxation, perturbation theory with a field and Allen–Feldman sums in our DFT code (102 atoms): 771 s on 16 vCPUs (AMD EPYC)."]}